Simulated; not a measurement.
{"formula": "AuCl", "space_group": "I4_1/amd", "property": "Bader charges", "method": {"name": "r²SCAN+rVV10, with Bader's analysis of the density", "program": "our DFT code", "known_error": "In our tests on over 100 crystals, our DFT code's and VASP's mean charges of an element differed by 0.01 e in the median, and by about 0.3 e at most, in perchlorates, where our DFT code's match a calculation with all the electrons."}, "notes": ["A Bader charge is not an oxidation state: in a salt it's usually smaller, and in an alloy it also counts how the atoms share the space.", "Our own script averages the atoms' charges, and gives any maximum of the density on a bond between two like atoms of a non-metal or metalloid to those atoms.", "The values leave out spin–orbit coupling.", "The remaining notes are on the crystal's structure and ground state.", "In our tests on compounds of Rh, Ir, Pd, Pt or Au with oxygen or a halogen, the gap in r²SCAN+rVV10 was typically 30 to 50% narrower than HSE06's, which may itself be too wide.", "With spin–orbit coupling a gap in r²SCAN+rVV10 is usually too narrow, so it needn't be nearer the real one than the gap without."], "values": {"mean_charges_e": {"Au": 0.33, "Cl": -0.33}, "mean_basin_volumes_Å3": {"Au": 23.5, "Cl": 25.0}}, "structure": {"origin_choice": 2, "cell": {"a": 6.723, "c": 8.588}, "sites": [["Au", "8c", 0, 0, 0], ["Cl", "8e", 0, 0.25, 0.1844]], "relaxed_in": "r²SCAN+rVV10", "starting_structure": "a calculated one from the Materials Project"}, "ground_state": {"method": "r²SCAN+rVV10", "program": "our DFT code", "energy_above_hull_meV_per_atom": 9, "magnetic_order": "none"}, "run_times": {"this_property": ["Our DFT code, r²SCAN+rVV10 single point with Bader charges (8 atoms, 192 k-points): 14 s on 4 vCPUs (AMD EPYC)."]}}